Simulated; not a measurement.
{"property": "XPS core-level shifts at a defect", "host": "zinc-blende GaP", "formula": "GaP", "space_group": "F-43m", "defect": "a vacancy of Ga", "symbol": "v_Ga(-3)", "charge": -3, "series": ["Core-level shifts of the host's atoms around native defects in zinc-blende GaP"], "method": "Every value is calculated by DFT, and not measured, in the plane-wave PAW program VASP 6.6.1. The cell has 216 sites, on a lattice from r²SCAN in our DFT code, with one mean-value k-point, a cutoff of 410 eV, a finer grid for the density than usual and the PAW files Ga_GW and P_GW. The Ga that gets a hole has Ga_d_GW instead, whose d shell is in the valence, both with the hole and without, but not in the relaxation or the table of atoms. The start is the lowest state of this charge in an earlier search of many sites, shapes and spins, in r²SCAN and HSE06. Its relaxation is in the meta-GGA r²SCAN, as a closed shell. That state's bonds, charges and core levels are used to choose at most three atoms, within 5.5 Å of the defect. On that structure, r²SCAN, the screened hybrid HSE06 and the GGA PBEsol give each one's binding energy as the difference of two total energies (ΔSCF), without and with a whole core hole. Its electron leaves the cell, the valence electrons relax, and the atoms and the other core electrons are held. The hole has no spin, and there is no spin–orbit coupling. Such an energy holds a constant of the PAW file, so only its shift is given, from a reference in the same supercell. Our own code aligns each cell with the perfect one by its far atoms' core levels, and takes out the potential of a charged defect's images, as Kumagai and Oba's point charges (Phys. Rev. B 89, 195205) in the crystal's calculated static permittivity. Bader charges are from critic2, with the smooth valence density summed in the whole density's basins, so they can differ from all-electron ones. The warm-ups start from neutral atoms' density, which in a charged cell draws a harmless warning from VASP's mixer (BRMIX).", "definitions": "A positive shift is to a higher binding energy. It's that between two peaks of one sample, with one Fermi level, in the limit of few defects. A defect that moves the Fermi level also moves all the peaks together, which isn't counted. A charged defect's own potential is counted, with no screening by free carriers or by a nearby defect of the other sign. The initial-state part is from the Kohn–Sham core level in the ground state, and the screening part is the rest, which is negative where the electrons screen the hole better than at the reference. The final state is the one that an SCF with a closed shell reached, and there are no satellites, widths or intensities. Few atoms lie beside a dilute defect, so a shift doesn't show that its peak could be seen. A small v is a vacancy.", "lab_check": "This method missed its lab check, whose mark was a mean miss of 25%. On 36 shifts of a host's atom with one or two known bonds changed, r²SCAN's mean miss was 0.63 eV, or 56% of the measured shifts' mean size (59% in HSE06 and 52% in PBEsol). Of the 34 that were measured at 0.3 eV or more, it gave 33 the right sign and 1 almost no shift, but it gave the smaller shift of Si–H in silicon the wrong sign. All are lines of O, C, Si, Ge or As, so no metal's line was checked, and none was measured at a lone defect in a bulk crystal. They are of the same bond at a surface, at an interface or in a film, where its strain, screening and charge differ. Our shift was too large in 13 of the 14 where our defect was charged (mostly O–H), and too small in 15 of the 22 where it was neutral. On 6 shifts between two forms of a guest, mostly in heavily doped or implanted samples, r²SCAN's mean miss was 2.55 eV (89%), with every sign right. Most of that miss is from two shifts in SiO₂ between forms of opposite charge, which it made about 2.5 times too large.", "known_error": "In our tests in r²SCAN, a cell about twice as large moved 35 shifts at 16 charged defects by a mean 0.02 eV (1.5% of their mean size) and at most 0.08, and 12 shifts at 6 neutral ones by a mean 0.04 eV (6%) and at most 0.15, at a deep defect in silicon. A cutoff of 600 eV with harder PAW files for the light elements moved 20 shifts by a mean 0.01 eV (0.7%). Like atoms' core levels in the perfect cells differ by up to 0.04 eV, and mostly by under 0.01, so a shift of under 0.1 eV means little. Searching 61 defects again, with three times the random moves, found a lower state at 7 of their 183 stable charges (4%).", "notes": ["With one k-point, atoms that should be alike beside a deep defect in silicon can differ in their places and shifts, and the most shifted of them is the one given. This host has shown the same error.", "In our tests on a few gas molecules, the frozen core of this PAW file for P made P 2p shifts about 8% larger than all-electron ΔSCF's in PySCF."], "lines": [{"line": "P 2p", "atom": "P3", "which": "the P whose bonds the defect changes most, or one of several such, which is on or near a site of its own, 2.1 Å from the nearest part of the defect", "neighbours_in_r²SCAN": "3 Ga at 2.31 to 2.32 Å", "Bader_charge_in_r²SCAN_e": -0.67, "against": "the line of P in the perfect crystal", "shift_eV": {"r²SCAN": -1.65, "HSE06": -1.67, "PBEsol": -1.52}, "agreement_between_methods": "The three methods agree on the sign. They span 0.15 eV, or 9% of their mean size.", "parts_in_r²SCAN_eV": {"initial_state": -1.65, "screening": 0.0}, "alignment_and_images_included_in_r²SCAN_eV": -0.67, "reference_sites_in_r²SCAN": [{"neighbours": "4 Ga at 2.36 Å", "Bader_charge_e": -0.8}]}, {"line": "Ga 2p", "atom": "Ga13", "which": "of the Ga at and around the defect, the one with the largest initial-state shift, which is on or near a site of its own, 3.8 Å from the nearest part of the defect", "neighbours_in_r²SCAN": "4 P at 2.31 to 2.39 Å", "Bader_charge_in_r²SCAN_e": 0.77, "against": "the line of Ga in the perfect crystal", "shift_eV": {"r²SCAN": -1.02, "HSE06": -1.03, "PBEsol": -0.96}, "agreement_between_methods": "The three methods agree on the sign. They span 0.07 eV, or 7% of their mean size.", "parts_in_r²SCAN_eV": {"initial_state": -1.01, "screening": -0.01}, "alignment_and_images_included_in_r²SCAN_eV": -0.65, "reference_sites_in_r²SCAN": [{"neighbours": "4 P at 2.36 Å", "Bader_charge_e": 0.8}]}], "structure_in_r²SCAN": {"shape": "A 4-fold site of Ga is empty.", "largest_force_eV_per_Å": 0.01, "triplet_above_the_closed_shell_at_this_structure_and_k_point_eV": 1.73, "nearest_and_most_shifted_atoms": {"columns": "atom, x, y and z (Å from the defect's middle), Bader charge (e), and initial-state shift (eV; Ga 2p and P 2p) from its own site in the perfect crystal, or for one of the defect's own atoms from its reference. The initial-state shifts of Ga are rough here, with the d shell frozen, which has moved them by up to 0.6 eV, or more than their size", "rows": ["P1 -1.227 1.227 -1.227 -0.66 -1.62", "P2 1.233 -1.233 -1.241 -0.67 -1.65", "P3 -1.241 -1.233 1.233 -0.67 -1.65", "P4 1.233 1.242 1.233 -0.67 -1.65", "Ga5 -2.649 2.649 -0.076 +0.77 -0.98", "Ga6 -0.076 2.649 -2.649 +0.77 -0.98", "Ga7 -2.649 0.076 -2.649 +0.77 -0.98", "Ga8 2.650 -2.650 -0.082 +0.77 -0.98", "Ga9 2.650 0.082 2.650 +0.77 -0.98", "Ga10 -0.082 -2.650 2.650 +0.77 -0.98", "Ga11 2.655 2.655 0.078 +0.77 -0.99", "Ga12 -2.655 -2.654 0.079 +0.77 -0.99", "Ga13 0.079 2.655 2.655 +0.77 -0.99", "Ga14 -2.655 -0.078 2.655 +0.77 -0.99", "Ga15 0.078 -2.654 -2.655 +0.77 -0.99", "Ga16 2.655 -0.078 -2.655 +0.77 -0.99"]}, "primitive_cell_Å": ["2.7260 -2.7260 0.0000", "-2.7260 0.0000 -2.7260", "2.7260 2.7260 0.0000"], "supercell_matrix": [[-3, -6, -3], [-3, 0, 3], [-3, 0, -3]], "nearest_image_Å": 16.4}, "run_times": ["r²SCAN relaxation in VASP, with core levels and a triplet's single point (215 atoms): 2,226 s on 16 vCPUs (AMD EPYC).", "r²SCAN relaxation of the perfect cell in VASP, with core levels (216 atoms): 505 s on 16 vCPUs (AMD EPYC).", "r²SCAN single point in VASP, and its Bader charges in critic2, 2 runs (215 to 216 atoms): 823 to 899 s each on 16 vCPUs (AMD EPYC).", "r²SCAN single points without a core hole and with each, in VASP, from a semilocal warm-up, 4 runs (215 to 216 atoms): 651 to 1,372 s each on 16 vCPUs (AMD EPYC, Intel Xeon).", "HSE06 single point without a core hole, in VASP, from a semilocal warm-up, 4 runs (215 to 216 atoms): 1,815 to 2,598 s each on 16 vCPUs (AMD EPYC).", "HSE06 single point with a core hole, in VASP, from a semilocal warm-up, 4 runs (215 to 216 atoms): 1,848 to 2,580 s each on 16 vCPUs (AMD EPYC, Intel Xeon).", "PBEsol single points without a core hole and with each, in VASP, from a semilocal warm-up, 4 runs (215 to 216 atoms): 366 to 756 s each on 16 vCPUs (AMD EPYC).", "PBEsol single point without a core hole, in VASP, from a semilocal warm-up (216 atoms): 176 s on 16 vCPUs (Intel Xeon)."]}